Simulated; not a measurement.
{"formula": "AgRuCl6", "space_group": "R-3", "property": "electric field gradients and quadrupole couplings", "method": {"name": "r²SCAN", "program": "dft", "known_error": "In our tests on 74 crystals, none a known magnet or with a U, 83 quadrupole couplings lay typically 10% from the measured ones, but small ones can be far off, and in four salts with nearly degenerate d orbitals Fe's Mössbauer splittings were mostly 1.6 to 3 times too large."}, "notes": ["The gradients are for atoms at rest. Vzz is the tensor's principal value of largest size. A coupling is the size of eQVzz/h, for the isotope's tabulated quadrupole moment Q (Stone, IAEA, INDC(NDS)-0833, 2021).", "The gradients are those of the magnetic state, whose order, uneven filling of the orbitals or slight distortion can give a site a gradient or an asymmetry that the structure's symmetry forbids. Where it makes a site's atoms differ, the largest is given. An NQR line leaves out the hyperfine field of that order, which would split it.", "The remaining notes are on the crystal's structure and ground state.", "r²SCAN can choose the wrong magnetic order, or give one to a crystal that really has none."], "caution": "The crystal's structure or ground state is in some doubt; see the notes after the results.", "values": {"sites": {"Ag": {"Vzz_1e21_V_per_m2": -1.15, "asymmetry": 0.25}, "Ru": {"Vzz_1e21_V_per_m2": 1.41, "asymmetry": 0.04, "isotope": "101Ru", "quadrupole_coupling_size_MHz": 15.6, "highest_NQR_line_MHz": 4.69}, "Cl": {"Vzz_1e21_V_per_m2": 19.0, "asymmetry": 0.3, "Vzz_axis": "towards a neighbouring Ru", "isotope": "35Cl", "quadrupole_coupling_size_MHz": 37.5, "highest_NQR_line_MHz": 19.0}}}, "structure": {"cell": {"a": 6.161, "c": 17.027}, "sites": [["Ag", "3a", 0, 0, 0], ["Ru", "3b", 0, 0, 0.5], ["Cl", "18f", 0.0156, 0.3154, 0.422]], "relaxed_in": "r²SCAN", "starting_structure": "a calculated one from the Open Quantum Materials Database"}, "ground_state": {"method": "r²SCAN", "program": "dft", "energy_above_hull_meV_per_atom": 0, "magnetic_order": "antiferromagnetic"}, "notes_on_the_results": {"notes": ["By Löwdin's projections, Cl's p orbital along the axis of Vzz holds 1.59 electrons, and the two across it 1.87 each on average. These counts move charge from anions to cations, so they compare only between sites with like neighbours, and to about 0.03 electron. In our tests such counts followed large changes of a gradient, but not always those of about 10%.", "The remaining notes are on the crystal's structure and ground state.", "Without a U, the gap in r²SCAN of a compound with moments on an open d shell can be several times too narrow.", "The ground state leaves out spin–orbit coupling, which is strong on Ru, and can change or remove the moments, and with them the order and any gap."]}, "run_times": {"this_property": ["r²SCAN single point with electric field gradients (16 atoms, 108 k-points, spin-polarised): 34 s on 16 vCPUs (Intel Xeon).", "r²SCAN single point (16 atoms, 108 k-points, spin-polarised): 83 s on 16 vCPUs (Intel Xeon).", "Together these used 31 vCPU-minutes."]}}